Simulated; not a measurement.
{"what": "the Si 2p XPS line, atom by atom", "series": ["the Si 2p line in this stack, by the atom's bonds and depth, with typical atoms of the commonest and the most unlike bondings", "the core lines of amorphous SiO₂ between electrodes, by the electrode"], "stack": "amorphous HfO₂ and amorphous SiO₂ between TiN(001) electrodes with 1.7 more O per nm²", "model": "The clean cell has 311 atoms and an area of 116 Å², with sides of 10.8 and 10.8 Å. It repeats the electrode and the oxide with no vacuum, so it's a shorted capacitor with two interfaces, whose outer planes of metal are 23.0 Å apart. The amorphous HfO₂ lies at interface 1 and reaches 12.2 Å from it, and the amorphous SiO₂ at interface 2. The electrode is 5 atomic planes of rock-salt TiN(001). It has r²SCAN's lattice. The oxide has 2 O atoms beyond its formula for each interface. So thin a glass lies partly in layers along the electrodes. The clean stack has fields of its own, which a charged defect feels: its bands fall towards the boundary between the oxides from both sides, by about 1.2 eV through the SiO₂. The learned potential PET-MAD melted the oxide and cooled it over 19 ps to its bulk's density, with springs that kept the electrode whole, the silica fully bonded and the layers from mixing. r²SCAN took the lowest of 3 such stacks, tried 56 local disturbances on it (none of the last round lowered it by over 0.06 eV), and relaxed its atoms and period. It is one model, and a real interface has many structures. A barrier comes from a straight line through the oxide's inner potentials, extended towards the metal, though in a glass they can bend. ", "method": "XPS binding energies by ΔSCF in VASP 6.6.1, with plane waves to 420 eV and PAW potentials, in the meta-GGA r²SCAN, the meta-GGA LAK and the GGA PBEsol, each self-consistent. A binding energy is the total energy with one core electron taken from one atom, less the ground state's, with the atoms held. The valence electrons relax about the hole. The hole is spherical and has no spin, and the other core electrons are frozen, so there are no multiplets, spin–orbit splittings, satellites or widths. The structures were relaxed beforehand in our DFT code's r²SCAN. The runs have the one k-point (¼, ¼, 0), 0.2 eV of Gaussian smearing and no spin. The electron goes to the Fermi level, so the cell stays neutral. The hole's periodic images are removed by this study's own model of a Gaussian charge between grounded plates, with the oxide's calculated optical permittivity. The metal's electrons screen the hole, partly on its own atom, whose gain is counted in the bands within about 1 eV of the Fermi level. Holes are made only in the metal and within about 5.5 Å of it, since in so small a cell a further one and its images can pull the oxide's conduction band down to the Fermi level. The PAW files are Hf_sv_GW, N, O, Si_GW and Ti_sv. Where mixing didn't settle, a run went on by direct minimisation, and any error from FEXCP is that first try's.", "known_errors": "Against measurements, this study's HSE06 values (r²SCAN's at metals) were off on average by 0.32 eV (28.4%) in 55 shifts of atoms at interfaces or defects (with the right sign in 50 of the 51 of 0.3 eV or more), 0.33 eV (12.1%) in 16 shifts between layers (with the right sign in 16 of the 16 of 0.3 eV or more) and 0.42 eV (42% of a typical shift of 1 eV) in 38 lines counted from another element's or from a metal's Fermi level. Our marks are 25% with nine right signs in ten for each of the first two groups, and 0.5 eV for the third. By those, the first misses. Without GeO₂'s values, whose miss led us to change Ge's PAW file, the first group was 0.29 eV (26.6%) off, and the first misses. 49 more measured values have no calculated one. A measured peak's assignment to a bonding is itself often inferred, and some were measured on another shell, as Ga's and Ge's 3d. Of the shifts in the first two groups, Si's 36 were 0.20 eV (10.8%) off. As a test of the frozen core, HSE06's shifts between gas molecules were set against all-electron ΔSCF in PySCF: Si 2p was, on average over 5 shifts, 0.26 eV (12%) too large. The oxide's binding energies include this model's interface dipole, and are probably too high: against 18 measurements, such stacks' barriers for electrons in our DFT code's HSE06 were 0.8 eV off on average (25%) with oxidised interfaces and 1.3 eV (42%) with stoichiometric ones, mostly too low. In r²SCAN, in two stacks on Ru, a 4 × 4 mesh of k-points lowered the metal's line by 0.12 to 0.13 eV, which can be most of a metal atom's shift, and six of the oxide's by up to 0.06 eV (6% of a shift of 1 eV). In four stacks, twice the area moved eight of the oxide's lines by −0.07 to +0.12 eV. It raised most those whose hole draws part of an electron into the oxide, as happens where the barrier is low. ", "conventions": "A shift is positive where the binding energy is higher, and counts from a layer's mean line in the clean stack: Si 2p from that of the amorphous SiO₂. A mean line is that of the layer's regular inner atoms, with their mean initial state and the mean screening of up to three of them. In the oxide they are those 3 to 5.5 Å from the metal, which screens them more than it would a thick film, and so unevenly that this zero is uncertain by a few tenths of an eV. A shift's initial-state part is that of the core's Kohn–Sham level in the ground state, and its final-state part is the rest, which comes from how the hole is screened. Each binding energy is calculated as a difference from the same line in a gas, and put on an absolute scale by the measured Si 2p at 107.3 eV in SiH₄ (as given in Ozaki, arXiv:1607.05544, 2016). A shift uses no measured value. Bader charges are our DFT code's, in r²SCAN, without the hole. Atoms keep their numbers in the clean stack. A depth counts from the plane that divides two layers, which an interface's own atoms can lie on either side of.", "mean_lines": [{"line": "Si 2p", "layer": "amorphous SiO₂", "inner_atoms": 7, "of_which_a_hole_counts_in_the_mean": 3, "shift_eV": "the zero", "Si 2p binding energy from the Fermi level, eV": {"r²SCAN": 103.44, "LAK": 103.65, "PBEsol": 103.13}, "standard_deviation_of_their_initial_state_shifts_in_PBEsol_eV": 0.3, "part of the line that is screening by the other layers, in the continuum model, eV": -0.77}], "atoms_with_a_hole": [{"atom": "Si281", "place": "4.1 Å into the amorphous SiO₂ from the electrode's outer plane at interface 2", "bonds_angstrom": {"O250": 1.595, "O292": 1.632, "O276": 1.633, "O265": 1.65}, "bader_charge": 3.35, "Si 2p shift, eV": {"r²SCAN": 0.56, "LAK": 0.58, "PBEsol": 0.52}, "parts_of_PBEsol's_shift_eV": {"initial_state": 0.28, "final_state": 0.24}, "Si 2p binding energy from the Fermi level, eV": {"r²SCAN": 104.01, "LAK": 104.23, "PBEsol": 103.65}, "its_gain_of_electrons_with_the_hole_in_r²SCAN": 0.0}, {"atom": "Si283", "place": "3.5 Å into the amorphous SiO₂ from the electrode's outer plane at interface 2", "bonds_angstrom": {"O279": 1.612, "O266": 1.628, "O255": 1.628, "O306": 1.633}, "bader_charge": 3.35, "Si 2p shift, eV": {"r²SCAN": -0.51, "LAK": -0.52, "PBEsol": -0.48}, "parts_of_PBEsol's_shift_eV": {"initial_state": -0.37, "final_state": -0.11}, "Si 2p binding energy from the Fermi level, eV": {"r²SCAN": 102.93, "LAK": 103.13, "PBEsol": 102.65}, "its_gain_of_electrons_with_the_hole_in_r²SCAN": 0.0}, {"atom": "Si282", "place": "3.1 Å into the amorphous SiO₂ from the electrode's outer plane at interface 2", "bonds_angstrom": {"O243": 1.599, "O287": 1.618, "O258": 1.634, "O236": 1.675}, "bader_charge": 3.34, "Si 2p shift, eV": {"r²SCAN": -0.07, "LAK": -0.07, "PBEsol": -0.07}, "parts_of_PBEsol's_shift_eV": {"initial_state": 0.06, "final_state": -0.13}, "Si 2p binding energy from the Fermi level, eV": {"r²SCAN": 103.38, "LAK": 103.58, "PBEsol": 103.07}, "its_gain_of_electrons_with_the_hole_in_r²SCAN": 0.0}], "agreement_of_the_functionals_on_those_shifts": {"margin": 0.1, "all methods": {"on_each_atom's_sign": {"agree": 2, "disagree": 0, "too_close_to_tell": 1}, "on_each_pair's_order": {"agree": 3, "disagree": 0}}, "LAK against r²SCAN": {"on_each_atom's_sign": {"agree": 2, "disagree": 0, "too_close_to_tell": 1}, "on_each_pair's_order": {"agree": 3, "disagree": 0}, "mean_difference": 0.00333, "mean_absolute_difference_as_percent_of_the_mean_size": 2.6, "mean_absolute_difference_in_changes_between_atoms_as_percent_of_their_mean_size": 2.8}, "PBEsol against r²SCAN": {"on_each_atom's_sign": {"agree": 2, "disagree": 0, "too_close_to_tell": 1}, "on_each_pair's_order": {"agree": 3, "disagree": 0}, "mean_difference": -0.00333, "mean_absolute_difference_as_percent_of_the_mean_size": 6.1, "mean_absolute_difference_in_changes_between_atoms_as_percent_of_their_mean_size": 6.5}}, "PBEsol's initial-state shifts of all the Si atoms, with no hole": [{"layer": "amorphous SiO₂", "bonded_to": "four O", "atoms": 24, "mean_eV": 0.43, "range_eV": [-0.52, 1.14]}], "median minutes for one hole on 32 CPUs, with each functional starting from the last one's orbitals": {"PBEsol": 14.0, "r²SCAN": 7.7, "LAK": 8.7}, "run_times": ["single points of the ground state in VASP, in PBEsol, then r²SCAN, then LAK (311 atoms): 2,135 s on 32 vCPUs (AMD EPYC).", "single points with a core hole in VASP, in PBEsol, then r²SCAN, then LAK, 3 runs (311 atoms): 1,537 to 3,192 s each on 32 vCPUs (AMD EPYC, Intel Xeon)."]}